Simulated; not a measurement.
{"formula": "Cs2Al2Si3O10", "space_group": "Fdd2", "property": "surface energy and band edges", "of": {"face": "(1 1 0)", "termination": "half a plane of O, with Cs at 0.18 Å beneath it as cut"}, "method": {"name": "r²SCAN on a slab", "program": "dft"}, "notes": ["The cut leaves half of one plane on each side, and a face that ends in a whole plane can have very different values.", "The cut breaks 18.7 Cs–O (3.18 to 3.80 Å) and 2.3 Al–O (1.75 Å) bonds per nm², for the two new faces together.", "The slab is bare and stoichiometric. A learned potential (PET-OMat) chose its cut and starting positions, from which r²SCAN relaxed it, with its middle held.", "The remaining notes are on the crystal's structure and ground state.", "The gap in r²SCAN is typically 20 to 30% too narrow, by our tests."], "caution": "Some of these results are doubtful; see the notes after them.", "values": {"surface_energy_J_per_m2": null, "ionisation_energy_eV": null, "electron_affinity_eV": null}, "structure": {"cell": {"a": 17.916, "b": 19.001, "c": 6.565}, "sites": [["Cs", "16b", 0.0447, 0.1932, 0], ["Al", "16b", 0.0442, 0.0892, 0.494], ["Si", "8a", 0, 0, 0.8777], ["Si", "16b", 0.0965, 0.4608, 0.7532], ["O", "16b", 0.0455, 0.0564, 0.7432], ["O", "16b", 0.0471, 0.4132, 0.9041], ["O", "16b", 0.0595, 0.4579, 0.5229], ["O", "16b", 0.0702, 0.1781, 0.4876], ["O", "16b", 0.1027, 0.0414, 0.3305]], "relaxed_in": "r²SCAN", "starting_structure": "a calculated one from the Materials Project", "slab": {"atoms": 68, "thickness_A": 13.0, "surface_cell": {"a": 6.56, "b": 13.06, "gamma": 90.0}}}, "ground_state": {"method": "r²SCAN", "program": "dft", "energy_above_hull_meV_per_atom": 13, "magnetic_order": "none"}, "notes_on_the_results": {"notes": ["More than 3.5 Å below the face, neighbouring atoms move 0.6 Å against each other as the slab relaxes, so it may no longer be a piece of this crystal. So its figures are unreliable, and none is given as a value."], "on_the_method": {"known_error": "None applies, since it gives no value."}}, "run_times": {"this_property": ["The learned potential PET-OMat, first guess at the structure, which DFT may not use (34 atoms): 12 s on 4 vCPUs (AMD EPYC).", "The learned potential PET-OMat, screening and relaxations of candidate slabs, 4 runs: from 2.4 min (at most 128 atoms, 1 face) to 18 min (at most 128 atoms, 9 faces) on 16 vCPUs (AMD EPYC), summing to 40 min.", "r²SCAN relaxation in a fixed cell, 5 runs (6 k-points, cell with vacuum): from 35 s (68 atoms, 8 steps) to 3.4 min (68 atoms, 30 steps) on 16 vCPUs (Intel Xeon), summing to 7.4 min.", "r²SCAN single point, 6 runs (cell with vacuum): from 25 s (68 atoms, 4 k-points) to 70 s (102 atoms, 12 k-points) on 16 vCPUs (Intel Xeon), summing to 4.3 min.", "r²SCAN single point, 3 runs (34 atoms): from 32 s (32 k-points) to 64 s (36 k-points) on 4 vCPUs (Intel Xeon), summing to 2.2 min.", "r²SCAN single point with band energies (102 atoms, 12 k-points, bands at 17 k-points, cell with vacuum): 3.7 min on 16 vCPUs (Intel Xeon).", "r²SCAN single point with band energies, 2 runs (34 atoms, bands at 1 k-point): 19 s (12 k-points) and 27 s (24 k-points) on 4 vCPUs (Intel Xeon).", "HSE06 single point with band energies (34 atoms, 12 k-points, bands at 2 k-points): 61 s on 16 vCPUs (Intel Xeon).", "HSE06 single point (68 atoms, 4 k-points, cell with vacuum): 79 s on 16 vCPUs (Intel Xeon).", "Together these used 16 vCPU-hours.", "These runs were for 4 cuts of its faces together."]}}